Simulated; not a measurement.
{"material": "Al₀.₁₂₅Ga₀.₈₇₅Sb/CdSe on Al₀.₁₂₅Ga₀.₈₇₅Sb(110)", "family": "junctions between semiconductors of different families", "design": {"substrate": "Al0.125Ga0.875Sb", "face": "110", "first": "Al0.125Ga0.875Sb", "second": "CdSe"}, "junction": "Al₀.₁₂₅Ga₀.₈₇₅Sb/CdSe on Al₀.₁₂₅Ga₀.₈₇₅Sb(110)", "substrate": "Al0.125Ga0.875Sb", "face": "110", "method": "VASP. Each layer is strained to the substrate's lattice and relaxed in r²SCAN+rVV10. Its band edges are HSE06's, plus the shift that spin–orbit coupling gives the valence edge in r²SCAN. A superlattice of the two, relaxed in r²SCAN, lines them up. An alloy's conduction edge is the centre of its lowest unfolded valley. Its valence edge comes from the centre of its cell's three top levels, split again by the standard three-band formula, with its parents' calculated splitting under this strain and the cell's own strength of spin–orbit coupling.", "check_against_measurements": {"summary": "Against 14 measured junctions between families, the barrier for holes missed by 0.38 eV on average and by up to 0.75. Ten have germanium or its tin alloy as one side, six of them from one laboratory, and all ten steps came out too large in size. Only two join a III–V to a II–VI, and both came out about 0.2 eV too small. The other two, with silicon and copper chloride, came out 0.6 eV too small, and silicon-rich layers were left out of these rules after that was seen. Ten were measured on (001), where the offset depends on the interface's make-up, and all were calculated on (110). Barriers for electrons missed by 0.34 on average, their changes were no better than predicting none, and the gaps weren't scored.", "properties": {"barrier for holes": {"bar": "missed, with values 0.38 eV off on average against a bar of 0.34, though its error in a change is 0.17 where predicting no change has 0.49", "least_change_taken_as_resolved": "0.65 eV"}}, "failed": {"barrier for electrons": "an error in a change of 0.34 eV, against a bar of 0.17 and 0.33 for predicting no change"}}, "limits": "The atoms are at rest and the interfaces abrupt. Each layer is taken as coherent and uniform, whether or not it could be grown so. This method's gaps are mostly too small, by up to about 0.3 eV in cubic III–V compounds, 0.5 in cubic II–VI ones and 0.9 in ZnO, so it can close a narrow gap that is really open. Real interfaces between families mix and dope each other, which is left out. Against the centre of the top levels in cells of 256 atoms, in r²SCAN without spin–orbit coupling, an alloy's valence edge was mostly within 0.04 eV, but up to 0.12 too low in alloys of very unlike anions, whose highest, partly localised level lay up to 0.18 above it. The small cell also mixes the valleys, so the conduction edge can lie 0.3 eV above the cell's lowest level, and is then uncertain by about 0.1.", "definition": "A barrier is the step in energy that a carrier meets in passing from the first layer into the second, as the mean of the superlattice's two interfaces. For electrons it is the second layer's conduction edge less the first's, and for holes the first layer's valence edge less the second's.", "barriers_eV": {"HSE06": {"electrons": -0.778, "holes": 1.351}, "HSE06 with spin–orbit coupling": {"electrons": -0.778, "holes": 1.454}}, "alignment_as_calculated": "of type III (a broken gap), with electrons in the second layer and holes in the first, whose edges overlap by 0.07 eV (within the method's error of touching)", "first_layer": {"material": "Al0.125Ga0.875Sb", "cell": "one special quasirandom structure of 32 atoms", "unstrained_a_by_Vegards_law_A": 6.116, "mean_strain_in_plane_percent": 0.0, "strain_along_growth_axis_percent": 0.02, "mean_tensile_stress_in_plane_GPa": -0.0, "mean_bond_lengths_A": {"Al–Sb": 2.66, "Ga–Sb": 2.647}, "band_gap_eV": {"HSE06": 0.93, "HSE06 with spin–orbit coupling": 0.711}, "HSE06_valleys_above_conduction_edge_eV": {"Γ": [0.0], "L": [0.15, 0.15, 0.15, 0.15], "Δ": [0.46, 0.46, 0.46], "X": [0.52, 0.53, 0.53]}, "splitting_of_top_two_valence_bands_from_its_parents_under_this_strain_eV": 0.0, "small_cells_own_highest_level_above_the_valence_edge_eV": 0.0, "structure_before_relaxing": {"cell_A": [[8.649, 0.0, 0.0], [0.0, 12.232, 0.0], [0.0, 0.0, 8.649]], "symbols": ["Al", "Sb", "Ga", "Sb", "Ga", "Sb", "Al", "Sb", "Ga", "Sb", "Ga", "Sb", "Ga", "Sb", "Ga", "Sb", "Ga", "Sb", "Ga", "Sb", "Ga", "Sb", "Ga", "Sb", "Ga", "Sb", "Ga", "Sb", "Ga", "Sb", "Ga", "Sb"], "positions_A": [[0.0, 0.0, 1.081], [0.0, 1.529, 3.244], [2.162, 3.058, 3.244], [2.162, 4.587, 1.081], [0.0, 0.0, 5.406], [0.0, 1.529, 7.568], [2.162, 3.058, 7.568], [2.162, 4.587, 5.406], [0.0, 6.116, 1.081], [0.0, 7.645, 3.244], [2.162, 9.174, 3.244], [2.162, 10.703, 1.081], [0.0, 6.116, 5.406], [0.0, 7.645, 7.568], [2.162, 9.174, 7.568], [2.162, 10.703, 5.406], [4.325, 0.0, 1.081], [4.325, 1.529, 3.244], [6.487, 3.058, 3.244], [6.487, 4.587, 1.081], [4.325, 0.0, 5.406], [4.325, 1.529, 7.568], [6.487, 3.058, 7.568], [6.487, 4.587, 5.406], [4.325, 6.116, 1.081], [4.325, 7.645, 3.244], [6.487, 9.174, 3.244], [6.487, 10.703, 1.081], [4.325, 6.116, 5.406], [4.325, 7.645, 7.568], [6.487, 9.174, 7.568], [6.487, 10.703, 5.406]]}, "structure_after_relaxing": {"cell_A": [[8.649, 0.0, 0.0], [0.0, 12.232, 0.0], [0.0, 0.0, 8.651]], "symbols": ["Al", "Sb", "Ga", "Sb", "Ga", "Sb", "Al", "Sb", "Ga", "Sb", "Ga", "Sb", "Ga", "Sb", "Ga", "Sb", "Ga", "Sb", "Ga", "Sb", "Ga", "Sb", "Ga", "Sb", "Ga", "Sb", "Ga", "Sb", "Ga", "Sb", "Ga", "Sb"], "positions_A": [[-0.003, -0.003, 1.082], [0.0, 1.538, 3.253], [2.165, 3.064, 3.246], [2.162, 4.596, 1.089], [-0.003, -0.003, 5.404], [-0.01, 1.53, 7.56], [2.164, 3.061, 7.566], [2.165, 4.599, 5.397], [-0.002, 6.12, 1.088], [-0.002, 7.649, 3.247], [2.166, 9.171, 3.245], [2.171, 10.694, 1.08], [-0.002, 6.121, 5.407], [0.0, 7.645, 7.572], [2.166, 9.17, 7.566], [2.163, 10.703, 5.405], [4.328, -0.006, 1.086], [4.325, 1.529, 3.246], [6.485, 3.062, 3.245], [6.487, 4.587, 1.08], [4.328, -0.004, 5.407], [4.333, 1.52, 7.572], [6.483, 3.061, 7.565], [6.485, 4.591, 5.405], [4.327, 6.12, 1.087], [4.327, 7.645, 3.249], [6.484, 9.17, 3.245], [6.478, 10.69, 1.082], [4.327, 6.12, 5.406], [4.325, 7.64, 7.569], [6.483, 9.169, 7.566], [6.487, 10.699, 5.403]]}}, "second_layer": {"material": "CdSe", "cell": "four atoms", "unstrained_a_by_Vegards_law_A": 6.115, "mean_strain_in_plane_percent": 0.02, "strain_along_growth_axis_percent": -0.01, "mean_tensile_stress_in_plane_GPa": 0.0, "mean_bond_lengths_A": {"Cd–Se": 2.648}, "band_gap_eV": {"HSE06": 1.502, "HSE06 with spin–orbit coupling": 1.387}, "HSE06_valleys_above_conduction_edge_eV": {"Γ": [0.0], "L": [1.85, 1.85, 1.85, 1.85], "X": [2.48, 2.48, 2.48], "Δ": [2.58, 2.58, 2.58]}, "r2SCAN_splitting_of_top_two_valence_bands_eV": 0.001, "structure_before_relaxing": {"cell_A": [[4.325, 0.0, 0.0], [0.0, 6.116, 0.0], [0.0, 0.0, 4.324]], "symbols": ["Cd", "Se", "Cd", "Se"], "positions_A": [[0.0, 0.0, 1.081], [0.0, 1.529, 3.243], [2.162, 3.058, 3.243], [2.162, 4.587, 1.081]]}, "structure_after_relaxing": {"cell_A": [[4.325, 0.0, 0.0], [0.0, 6.116, 0.0], [0.0, 0.0, 4.324]], "symbols": ["Cd", "Se", "Cd", "Se"], "positions_A": [[0.0, 0.0, 1.081], [0.0, 1.529, 3.243], [2.162, 3.058, 3.243], [2.162, 4.587, 1.081]]}}, "superlattice_before_relaxing": {"cell_A": [[8.649, 0.0, 0.0], [0.0, 12.232, 0.0], [0.0, 0.0, 34.597]], "symbols": ["Al", "Sb", "Ga", "Sb", "Ga", "Sb", "Al", "Sb", "Ga", "Sb", "Ga", "Sb", "Ga", "Sb", "Ga", "Sb", "Ga", "Sb", "Ga", "Sb", "Ga", "Sb", "Ga", "Sb", "Ga", "Sb", "Ga", "Sb", "Ga", "Sb", "Ga", "Sb", "Al", "Sb", "Ga", "Sb", "Ga", "Sb", "Al", "Sb", "Ga", "Sb", "Ga", "Sb", "Ga", "Sb", "Ga", "Sb", "Ga", "Sb", "Ga", "Sb", "Ga", "Sb", "Ga", "Sb", "Ga", "Sb", "Ga", "Sb", "Ga", "Sb", "Ga", "Sb", "Cd", "Se", "Cd", "Se", "Cd", "Se", "Cd", "Se", "Cd", "Se", "Cd", "Se", "Cd", "Se", "Cd", "Se", "Cd", "Se", "Cd", "Se", "Cd", "Se", "Cd", "Se", "Cd", "Se", "Cd", "Se", "Cd", "Se", "Cd", "Se", "Cd", "Se", "Cd", "Se", "Cd", "Se", "Cd", "Se", "Cd", "Se", "Cd", "Se", "Cd", "Se", "Cd", "Se", "Cd", "Se", "Cd", "Se", "Cd", "Se", "Cd", "Se", "Cd", "Se", "Cd", "Se", "Cd", "Se", "Cd", "Se"], "positions_A": [[8.646, 12.229, 1.082], [0.0, 1.538, 3.253], [2.165, 3.064, 3.246], [2.162, 4.596, 1.089], [8.646, 12.229, 5.404], [8.639, 1.53, 7.56], [2.164, 3.061, 7.566], [2.165, 4.599, 5.397], [8.647, 6.12, 1.088], [8.647, 7.649, 3.247], [2.166, 9.171, 3.245], [2.171, 10.694, 1.08], [8.647, 6.121, 5.407], [0.0, 7.645, 7.572], [2.166, 9.17, 7.566], [2.163, 10.703, 5.405], [4.328, 12.226, 1.086], [4.325, 1.529, 3.246], [6.485, 3.062, 3.245], [6.487, 4.587, 1.08], [4.328, 12.228, 5.407], [4.333, 1.52, 7.572], [6.483, 3.061, 7.565], [6.485, 4.591, 5.405], [4.327, 6.12, 1.087], [4.327, 7.645, 3.249], [6.484, 9.17, 3.245], [6.478, 10.69, 1.082], [4.327, 6.12, 5.406], [4.325, 7.64, 7.569], [6.483, 9.169, 7.566], [6.487, 10.699, 5.403], [8.646, 12.229, 9.733], [0.0, 1.538, 11.904], [2.165, 3.064, 11.897], [2.162, 4.596, 9.741], [8.646, 12.229, 14.056], [8.639, 1.53, 16.211], [2.164, 3.061, 16.217], [2.165, 4.599, 14.048], [8.647, 6.12, 9.739], [8.647, 7.649, 11.898], [2.166, 9.171, 11.896], [2.171, 10.694, 9.731], [8.647, 6.121, 14.058], [0.0, 7.645, 16.223], [2.166, 9.17, 16.217], [2.163, 10.703, 14.057], [4.328, 12.226, 9.738], [4.325, 1.529, 11.897], [6.485, 3.062, 11.897], [6.487, 4.587, 9.732], [4.328, 12.228, 14.058], [4.333, 1.52, 16.223], [6.483, 3.061, 16.216], [6.485, 4.591, 14.056], [4.327, 6.12, 9.739], [4.327, 7.645, 11.9], [6.484, 9.17, 11.896], [6.478, 10.69, 9.734], [4.327, 6.12, 14.058], [4.325, 7.64, 16.22], [6.483, 9.169, 16.217], [6.487, 10.699, 14.055], [0.0, 0.0, 18.383], [0.0, 1.529, 20.545], [2.162, 3.058, 20.545], [2.162, 4.587, 18.383], [0.0, 0.0, 22.707], [0.0, 1.529, 24.869], [2.162, 3.058, 24.869], [2.162, 4.587, 22.707], [0.0, 0.0, 27.03], [0.0, 1.529, 29.192], [2.162, 3.058, 29.192], [2.162, 4.587, 27.03], [0.0, 0.0, 31.354], [0.0, 1.529, 33.516], [2.162, 3.058, 33.516], [2.162, 4.587, 31.354], [0.0, 6.116, 18.383], [0.0, 7.645, 20.545], [2.162, 9.174, 20.545], [2.162, 10.703, 18.383], [0.0, 6.116, 22.707], [0.0, 7.645, 24.869], [2.162, 9.174, 24.869], [2.162, 10.703, 22.707], [0.0, 6.116, 27.03], [0.0, 7.645, 29.192], [2.162, 9.174, 29.192], [2.162, 10.703, 27.03], [0.0, 6.116, 31.354], [0.0, 7.645, 33.516], [2.162, 9.174, 33.516], [2.162, 10.703, 31.354], [4.325, 0.0, 18.383], [4.325, 1.529, 20.545], [6.487, 3.058, 20.545], [6.487, 4.587, 18.383], [4.325, 0.0, 22.707], [4.325, 1.529, 24.869], [6.487, 3.058, 24.869], [6.487, 4.587, 22.707], [4.325, 0.0, 27.03], [4.325, 1.529, 29.192], [6.487, 3.058, 29.192], [6.487, 4.587, 27.03], [4.325, 0.0, 31.354], [4.325, 1.529, 33.516], [6.487, 3.058, 33.516], [6.487, 4.587, 31.354], [4.325, 6.116, 18.383], [4.325, 7.645, 20.545], [6.487, 9.174, 20.545], [6.487, 10.703, 18.383], [4.325, 6.116, 22.707], [4.325, 7.645, 24.869], [6.487, 9.174, 24.869], [6.487, 10.703, 22.707], [4.325, 6.116, 27.03], [4.325, 7.645, 29.192], [6.487, 9.174, 29.192], [6.487, 10.703, 27.03], [4.325, 6.116, 31.354], [4.325, 7.645, 33.516], [6.487, 9.174, 33.516], [6.487, 10.703, 31.354]]}, "superlattice_after_relaxing": {"cell_A": [[8.649, 0.0, 0.0], [0.0, 12.232, 0.0], [0.0, 0.0, 34.597]], "symbols": ["Al", "Sb", "Ga", "Sb", "Ga", "Sb", "Al", "Sb", "Ga", "Sb", "Ga", "Sb", "Ga", "Sb", "Ga", "Sb", "Ga", "Sb", "Ga", "Sb", "Ga", "Sb", "Ga", "Sb", "Ga", "Sb", "Ga", "Sb", "Ga", "Sb", "Ga", "Sb", "Al", "Sb", "Ga", "Sb", "Ga", "Sb", "Al", "Sb", "Ga", "Sb", "Ga", "Sb", "Ga", "Sb", "Ga", "Sb", "Ga", "Sb", "Ga", "Sb", "Ga", "Sb", "Ga", "Sb", "Ga", "Sb", "Ga", "Sb", "Ga", "Sb", "Ga", "Sb", "Cd", "Se", "Cd", "Se", "Cd", "Se", "Cd", "Se", "Cd", "Se", "Cd", "Se", "Cd", "Se", "Cd", "Se", "Cd", "Se", "Cd", "Se", "Cd", "Se", "Cd", "Se", "Cd", "Se", "Cd", "Se", "Cd", "Se", "Cd", "Se", "Cd", "Se", "Cd", "Se", "Cd", "Se", "Cd", "Se", "Cd", "Se", "Cd", "Se", "Cd", "Se", "Cd", "Se", "Cd", "Se", "Cd", "Se", "Cd", "Se", "Cd", "Se", "Cd", "Se", "Cd", "Se", "Cd", "Se", "Cd", "Se"], "positions_A": [[8.65, 12.399, 1.039], [0.0, 1.735, 3.205], [2.159, 3.267, 3.284], [2.163, 4.738, 1.109], [8.647, 12.431, 5.366], [8.641, 1.731, 7.532], [2.163, 3.264, 7.593], [2.166, 4.803, 5.427], [8.65, 6.238, 1.114], [8.648, 7.857, 3.216], [2.16, 9.387, 3.279], [2.153, 10.861, 1.104], [8.647, 6.322, 5.376], [-0.0, 7.848, 7.547], [2.165, 9.372, 7.593], [2.162, 10.905, 5.437], [4.324, 12.341, 1.12], [4.325, 1.738, 3.218], [6.491, 3.264, 3.289], [6.487, 4.739, 1.113], [4.328, 12.428, 5.376], [4.331, 1.722, 7.547], [6.483, 3.26, 7.594], [6.484, 4.793, 5.437], [4.324, 6.239, 1.118], [4.326, 7.864, 3.214], [6.489, 9.388, 3.273], [6.496, 10.863, 1.102], [4.327, 6.327, 5.37], [4.325, 7.844, 7.544], [6.484, 9.372, 7.593], [6.488, 10.9, 5.433], [8.646, 12.435, 9.707], [0.001, 1.745, 11.873], [2.165, 3.27, 11.935], [2.162, 4.798, 9.768], [8.651, 12.452, 14.026], [8.658, 1.687, 16.205], [2.162, 3.226, 16.265], [2.163, 4.798, 14.1], [8.647, 6.323, 9.709], [8.645, 7.854, 11.864], [2.165, 9.373, 11.922], [2.169, 10.899, 9.753], [8.652, 6.327, 14.012], [-0.001, 7.801, 16.188], [2.162, 9.302, 16.185], [2.162, 10.917, 14.079], [4.327, 12.428, 9.71], [4.324, 1.735, 11.864], [6.484, 3.267, 11.928], [6.487, 4.79, 9.755], [4.322, 12.45, 14.022], [4.316, 1.688, 16.2], [6.487, 3.167, 16.187], [6.486, 4.8, 14.09], [4.327, 6.322, 9.709], [4.328, 7.848, 11.868], [6.483, 9.378, 11.928], [6.48, 10.896, 9.757], [4.322, 6.327, 14.017], [4.325, 7.803, 16.19], [6.487, 9.303, 16.182], [6.487, 10.924, 14.082], [-0.006, -0.103, 18.307], [-0.003, 1.308, 20.568], [2.163, 2.819, 20.527], [2.163, 4.441, 18.368], [0.0, -0.213, 22.734], [0.0, 1.322, 24.887], [2.163, 2.855, 24.846], [2.163, 4.374, 22.675], [0.0, -0.203, 27.055], [0.0, 1.317, 29.225], [2.164, 2.849, 29.164], [2.162, 4.383, 27.012], [0.0, -0.239, 31.373], [0.0, 1.381, 33.532], [2.185, 2.974, 33.583], [2.162, 4.376, 31.325], [-0.023, 6.034, 18.311], [0.001, 7.43, 20.573], [2.162, 8.956, 20.496], [2.163, 10.54, 18.336], [-0.001, 5.905, 22.736], [0.0, 7.439, 24.89], [2.162, 8.973, 24.842], [2.162, 10.488, 22.668], [0.0, 5.916, 27.061], [0.0, 7.433, 29.232], [2.163, 8.965, 29.166], [2.163, 10.497, 27.012], [-0.0, 5.9, 31.402], [-0.0, 7.483, 33.564], [2.168, 9.074, 33.596], [2.166, 10.484, 31.334], [4.331, -0.102, 18.304], [4.328, 1.307, 20.567], [6.487, 2.835, 20.506], [6.487, 4.415, 18.339], [4.325, -0.213, 22.734], [4.325, 1.322, 24.888], [6.487, 2.856, 24.844], [6.487, 4.372, 22.671], [4.325, -0.202, 27.058], [4.325, 1.316, 29.229], [6.486, 2.849, 29.165], [6.488, 4.382, 27.012], [4.325, -0.22, 31.396], [4.325, 1.357, 33.564], [6.465, 2.975, 33.586], [6.488, 4.375, 31.327], [4.348, 6.034, 18.312], [4.324, 7.43, 20.574], [6.487, 8.952, 20.505], [6.487, 10.53, 18.34], [4.326, 5.904, 22.736], [4.325, 7.439, 24.889], [6.487, 8.972, 24.844], [6.487, 10.488, 22.671], [4.325, 5.915, 27.059], [4.325, 7.434, 29.229], [6.487, 8.965, 29.166], [6.487, 10.497, 27.012], [4.325, 5.898, 31.395], [4.325, 7.474, 33.561], [6.481, 9.074, 33.595], [6.483, 10.485, 31.334]]}, "run_times": ["r²SCAN+rVV10 relaxation of a strained layer in VASP, 2 runs (4 to 32 atoms): 84 to 1,222 s each on 16 vCPUs (AMD EPYC, Intel Xeon).", "r²SCAN and HSE06 levels of a strained layer in VASP, 2 runs (4 to 32 atoms): 215 to 1,931 s each on 16 vCPUs (AMD EPYC).", "r²SCAN levels of a strained layer, without and with spin–orbit coupling, in VASP, 2 runs (4 to 32 atoms): 76 to 693 s each on 16 vCPUs (AMD EPYC).", "r²SCAN relaxation of the superlattice in VASP (128 atoms): 5,272 s on 60 vCPUs (AMD EPYC)."]}